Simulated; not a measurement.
{"material": "amorphous Sr₄₄Si₃₇Al₁₉ oxide", "family": "silicate, aluminate and oxynitride glasses", "design": {"Al": 19, "Mg": 0, "Sr": 44, "La": 0, "Y": 0, "Sc": 0, "Ta": 0, "Ti": 0, "nitrogen": 0}, "nominal_atomic_percent": {"Sr": 17.85, "Si": 15.01, "Al": 7.71, "O": 59.43}, "method": "A learned potential (a NEP fitted to r²SCAN) cooled 16 melts of about 399 atoms from 3570 K at 7 K/ps in LAMMPS. Anions were kept from pairing in the melts, and any percentage of N in the name is of the anions. The densities and neighbours are the potential's, at 300 K, over the 16 that stayed amorphous. The mean coordination counts the anions around a cation, which lie within 2.4 Å of Al, 2.1 Å of Si and 3.3 Å of Sr. The neighbours are counted in the same way. The rest are means over small cells, which the potential quenched faster. r²SCAN in the DFT code relaxed the atoms without spin, in a cell whose volume the potential had set, and HSE06 was run on the result. A gap lies between a cell's highest filled and lowest empty levels at Γ, so tail and defect states count. The formation energy is from the elements' crystals and O₂ and N₂ molecules, with no correction. The quench is many orders of magnitude faster than any real melt's, and the glass has no hydrogen or pores, so a deposited film may be denser or lighter. This composition may crystallise or unmix when it is really melted.", "check_against_measurements": {"summary": "This method's density was compared with 56 measurements on bulk silicate, aluminate and oxynitride glasses, of which 23 were new after the potential's last refit. It was 4% low on average and 11% low at worst, in the only glass with Ta, and a change between two glasses was off by 3.7% (root mean square). Only one glass had Ti, and every one with nitrogen also had Mg, Sr, Sc, Y or La. The number density is the same quantity over the known mean mass, so it has the same errors. No deposited film was compared, and nor was any gap, formation energy or coordination number.", "properties": {"density": {"bar": "met", "least_change_taken_as_resolved": "8%"}, "number density": {"bar": "met", "least_change_taken_as_resolved": "8%"}}}, "density_g_per_cm3": {"mean": 3.487, "standard_error": 0.009}, "atoms_per_nm3": {"mean": 66.785, "standard_error": 0.158}, "mean_coordination": {"mean": 5.301, "standard_error": 0.011}, "formation_energy_ev_per_atom": {"mean": -3.17, "standard_error": 0.005}, "r2scan_gap_ev": {"mean": 4.262, "standard_error": 0.034}, "hse06_gap_ev": {"mean": 5.3, "standard_error": 0.032}, "each_glass_density_g_per_cm3": [3.458, 3.521, 3.496, 3.517, 3.456, 3.513, 3.508, 3.441, 3.556, 3.459, 3.48, 3.499, 3.529, 3.45, 3.441, 3.47], "neighbours": {"Al": {"O": {"number": 4.051, "distance_angstrom": 1.769}}, "Si": {"O": {"number": 4.0, "distance_angstrom": 1.639}}, "Sr": {"O": {"number": 6.934, "distance_angstrom": 2.676}}}, "small_cells": {"asked": 6, "relaxed": 6, "with_hse06": 6, "whose_relaxation_ended_early": 0, "with_crystalline_order": 0}, "run_times": ["a learned potential's quench at 7 K/ps in LAMMPS, 4 melts to a run, 4 runs (397 to 402 atoms): 3,355 to 4,379 s each on 4 vCPUs (AMD EPYC).", "a learned potential's quench of 6 small cells in LAMMPS (79 atoms): 188 s on 4 vCPUs (AMD EPYC).", "r²SCAN relaxation, 6 runs (79 to 81 atoms): 35 to 93 s each on 16 vCPUs (AMD EPYC, Intel Xeon).", "r²SCAN single point, 6 runs (79 to 81 atoms): 9 to 18 s each on 16 vCPUs (AMD EPYC, Intel Xeon).", "HSE06 single point, 6 runs (79 to 81 atoms): 14 to 34 s each on 16 vCPUs (AMD EPYC, Intel Xeon)."]}